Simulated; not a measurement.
{"title": "GeH₄(g) → GeH₃* + H*, at the two atoms of one dimer (bare Ge and bare Ge) on otherwise Cl-covered Ge(001)-2×1", "sort": "dissociative adsorption", "process": "epitaxy on Ge from the vapour, or its doping, pretreatment or contamination", "equation": "GeH₄(g) → GeH₃* + H*", "surface": "Cl-covered Ge(001)-2×1: rows of dimers, eight to a cell. Each dangling bond bears Cl, except at the reacting site. The site is the two atoms of one dimer (Ge and Ge), which are bare. What it costs to uncover a site isn't counted. In the equation, * marks a group on the surface.", "molecules": ["germane"], "series": [{"series": "dissociative adsorption, as the cover of the other sites changes (reaction: GeH₄(g) → GeH₃* + H*; crystal: Ge; face: (001)-2×1; at the two atoms of one dimer (bare Ge and bare Ge))", "what_changes": "the cover of the other sites", "here": "Cl"}, {"series": "dissociative adsorption, as the crystal changes (reaction: GeH₄(g) → GeH₃* + H*; face: (001)-2×1; cover of the other sites: Cl; site: the two atoms of one dimer)", "what_changes": "the crystal", "here": "Ge, at the two atoms of one dimer (bare Ge and bare Ge)"}, {"series": "dissociative adsorption, as the reaction changes (crystal: Ge; face: (001)-2×1; cover of the other sites: Cl; at the two atoms of one dimer (bare Ge and bare Ge))", "what_changes": "the reaction", "here": "GeH₄(g) → GeH₃* + H*"}], "method": {"slab": "The slab has 7 atomic layers, and was built at the bulk's r²SCAN+rVV10 lattice constants. Its lowest two layers are held, as is the underside's ending of H. The top's reconstruction and cover were chosen, and weren't tested against others. For this record DFT relaxed all but the 64 held atoms of the slab's 158 (Ge₁₁₂H₃₂Cl₁₄), in a periodic cell of 16.00 by 16.00 Å at 90° (2.56 nm²) that is 25 Å high.", "dft": "Plane-wave PAW DFT in our DFT code, with a cutoff of 510 eV (around which the plane waves fade out), the single k-point (0.25, 0.25), Gaussian smearing of 0.02 eV and a dipole correction. Each gas is one molecule in a box, at the same cutoff. Structures were converged on r²SCAN+rVV10's own forces, to 0.03 eV/Å unless a doubt says otherwise, by our optimiser, in which a learned potential only chooses the next point. Each energy is then a single point with a search for lower electronic states, magnetic ones included. The values in HSE06-D3(BJ), rev-vdW-DF2 and RPBE are such single points on r²SCAN+rVV10's structures, and not those methods' own minima or saddles. RPBE has no dispersion term, so can put a state that dispersion binds, as it does a large adsorbed molecule, far too high.", "search": "Paths were searched with the potential PET-MAD (PET-MAD-S 1.6, learned from r²SCAN without spin), with D3(BJ) added. From 2 choices of reacting atoms it relaxed 100 poses with the bonds half made, tried to climb from 7 of them to saddles, and drove the bonds from 10 other starts, and found 5 paths, repeats included. One of the lowest paths was then tried in DFT. Each saddle has a negative curvature in DFT, and was followed down on both sides. A lower path, or another reaction altogether, may exist. Any barrier between the gas and the path's start wasn't searched for in DFT.", "clusters": "A value “on a cluster” is the slab's in HSE06-D3(BJ), plus the named method's less HSE06-D3(BJ)'s on H16Ge10, which is cut from each structure around the reacting atoms, with H on its 12 cut bonds. A gas is its own cluster. Those runs are our DFT code's, all-electron and scalar-relativistic, with the functionals in x2c-TZVPPall with added diffuse functions, and with no counterpoise correction. Whatever the cluster leaves out, such as most of a molecule's binding by dispersion, stays the hybrid's. As a test of the cut, the change from r²SCAN+rVV10 to HSE06-D3(BJ) in the barrier differs by 0.04 eV between cluster and slab, or 4% of that value.", "zero_point_terms": "They are harmonic, from the vibrations of 11 atoms at and around the reacting bonds, with all the others held. Each is for r²SCAN+rVV10's own states, and needn't suit a method whose value is between others.", "warnings": "The optimiser's points go through the program's interface for dynamics, which can warn of a trajectory's energy whenever the search jumps to an unrelated structure. A real change of electronic state at a given structure shows against its single point, and is then listed as a doubt."}, "known_errors": ["This sort of step missed our check against measurements. Against 3 measured activation energies of hydrides' and HCl's sticking on Si(001) and Ge(001), with zero-point terms added and the lowest of our mechanisms for each, r²SCAN+rVV10 was off by 0.33 eV on average (98% of their mean size), and too low in each. On the same structures the error was 0.26 eV (77%) in HSE06-D3(BJ), 0.21 eV (62%) in rev-vdW-DF2, 0.19 eV (57%) in RPBE. An apparent activation energy of sticking is only a rough measure of the saddle's energy from the gas.", "In 94 random steps of this kind, a second search with two to four times the tries found a path more than 0.1 eV lower, or one with no barrier, in 6, where barriers averaged 1.0 eV. Six slower ones hadn't ended, and neither search can find a mechanism that wasn't among its routes.", "On our structures, mostly of non-metals, VASP's single points repeated 133 of r²SCAN+rVV10's barriers to 0.008 eV on average (1% of their mean size), and 159 reaction energies to 0.012 eV (1%). A finer k-mesh moved such values by under 0.01 eV on average (under 1%), and by 0.17 eV at most.", "Energies are electronic ones, extrapolated to no smearing, with no zero-point, thermal or entropy terms and no spin–orbit coupling. They hold for this slab and coverage, and the slab's size wasn't varied for this case."], "doubts": ["Some of these results are doubtful; see the notes after them."], "reacting_bonds": {"site_and_mechanism": "GeH₃ goes to a surface Ge atom and H to the other", "bonds_to_form": ["Ge159–Ge11", "H160–Ge12"], "bonds_to_break": ["Ge159–H160"]}, "outcome": "One saddle was found on the path.", "values": [{"quantity": "barrier", "definition": "The energy of the saddle less that of the path's start.", "eV": {"r²SCAN+rVV10": 1.0, "HSE06-D3(BJ)": 1.03, "rev-vdW-DF2": 1.07, "RPBE": 1.08, "ωB97M-V on a cluster": 1.17}, "agreement": "The slab's 3 methods with dispersion span 0.07 eV, or 7% of r²SCAN+rVV10's value.", "zero_point_term_to_add_eV": {"r²SCAN+rVV10": -0.13}}, {"quantity": "saddle's energy from the gas", "definition": "The energy of the saddle less that of the reactants apart. It's negative where the saddle lies below the gas's level.", "eV": {"r²SCAN+rVV10": 0.35, "HSE06-D3(BJ)": 0.3, "rev-vdW-DF2": 0.48, "RPBE": 0.95, "ωB97M-V on a cluster": 0.51}, "agreement": "The slab's 3 methods with dispersion agree on the sign, and span 0.18 eV, or 51% of r²SCAN+rVV10's value. RPBE, without dispersion, has the same sign as r²SCAN+rVV10.", "zero_point_term_to_add_eV": {"r²SCAN+rVV10": -0.11}}, {"quantity": "reverse barrier, with further reactions", "definition": "The energy of the saddle less that of the path's end. It isn't that of the equation as written, since other bonds have changed too (in the path's end, Ge11–H161 formed).", "eV": {"r²SCAN+rVV10": 0.56, "HSE06-D3(BJ)": 0.54, "rev-vdW-DF2": 0.42, "RPBE": 0.36, "ωB97M-V on a cluster": 0.68}, "agreement": "The slab's 3 methods with dispersion span 0.14 eV, or 25% of r²SCAN+rVV10's value.", "zero_point_term_to_add_eV": {"r²SCAN+rVV10": -0.08}}, {"quantity": "adsorption energy", "definition": "The energy of the path's start less that of the reactants apart. It's negative where the gas binds, before it reacts. Only places near the reacting sites were searched.", "eV": {"r²SCAN+rVV10": -0.65, "HSE06-D3(BJ)": -0.73, "rev-vdW-DF2": -0.59, "RPBE": -0.13, "ωB97M-V on a cluster": -0.67}, "agreement": "The slab's 3 methods with dispersion agree on the sign, and span 0.14 eV, or 22% of r²SCAN+rVV10's value. RPBE, without dispersion, has the same sign as r²SCAN+rVV10.", "zero_point_term_to_add_eV": {"r²SCAN+rVV10": 0.02}}, {"quantity": "reaction energy, with further reactions", "definition": "The energy of the path's end less that of the reactants apart. It's negative where the step releases energy. The product is the minimum in which this path ends, and may not be the lowest. It isn't that of the equation as written, since other bonds have changed too (in the path's end, Ge11–H161 formed).", "eV": {"r²SCAN+rVV10": -0.21, "HSE06-D3(BJ)": -0.24, "rev-vdW-DF2": 0.06, "RPBE": 0.59, "ωB97M-V on a cluster": -0.17}, "agreement": "The slab's 3 methods with dispersion disagree on the sign, and span 0.30 eV, or 143% of r²SCAN+rVV10's value. RPBE, without dispersion, has the opposite sign to r²SCAN+rVV10.", "zero_point_term_to_add_eV": {"r²SCAN+rVV10": -0.03}}, {"quantity": "reaction energy to the lowest product found", "definition": "The same equation's energy, to the lowest product of a separate search over sites and conformers, which a learned potential proposed and DFT relaxed. No path to that product was calculated. This case's series take this value. Its route or site, before it relaxed: GeH₃ goes to a surface Ge atom and H to the other. In it Ge11 is bonded to Ge159, Ge27, Ge23 and Ge12; Ge12 is bonded to H160, Ge24, Ge28 and Ge11; Ge159 is bonded to H163, H161, H162 and Ge11; H160 is bonded to Ge12.", "eV": {"r²SCAN+rVV10": -1.91, "HSE06-D3(BJ)": -1.99, "rev-vdW-DF2": -1.48, "RPBE": -1.0}, "agreement": "The slab's 3 methods with dispersion agree on the sign, and span 0.51 eV, or 27% of r²SCAN+rVV10's value. RPBE, without dispersion, has the same sign as r²SCAN+rVV10."}], "rate_constants": {"about": "log₁₀ of rates in s⁻¹ over one saddle at one site, by harmonic transition-state theory. Each takes its method's energies, and r²SCAN+rVV10's quantum vibrations of the atoms that the zero-point terms cover, with those under 50 cm⁻¹ raised to that. The spread is that of the methods with dispersion. It isn't the whole error, since tunnelling, other paths, anharmonic motion and the other atoms' entropy are left out. None is given where a barrier is too low for the theory, or from a molecule that the method binds by under 3kT. They haven't been checked against measurements, and aren't rates of growth or etching.", "tables": [{"of": "From the gas over the saddle. It's for a free site and an ideal gas at 1 Torr, and holds while adsorbed molecules mostly desorb again. None is given where they would mostly fill the site.", "rates": [{"celsius": 300, "log10_per_second": {"r²SCAN+rVV10": 0.5, "HSE06-D3(BJ)": 1.0, "rev-vdW-DF2": -0.6, "RPBE": -4.8, "ωB97M-V on a cluster": -0.9}, "spread_in_decades": 1.9}, {"celsius": 400, "log10_per_second": {"r²SCAN+rVV10": 1.0, "HSE06-D3(BJ)": 1.3, "rev-vdW-DF2": 0.0, "RPBE": -3.5, "ωB97M-V on a cluster": -0.2}, "spread_in_decades": 1.5}, {"celsius": 500, "log10_per_second": {"r²SCAN+rVV10": 1.3, "HSE06-D3(BJ)": 1.6, "rev-vdW-DF2": 0.5, "RPBE": -2.6, "ωB97M-V on a cluster": 0.3}, "spread_in_decades": 1.3}]}, {"of": "From the path's start over the saddle. The molecule can desorb instead, so this doesn't rank gases by how readily they react.", "rates": [{"celsius": 300, "log10_per_second": {"r²SCAN+rVV10": 4.8, "HSE06-D3(BJ)": 4.5, "rev-vdW-DF2": 4.1, "RPBE": null, "ωB97M-V on a cluster": 3.2}, "spread_in_decades": 1.6}, {"celsius": 400, "log10_per_second": {"r²SCAN+rVV10": 5.9, "HSE06-D3(BJ)": 5.7, "rev-vdW-DF2": 5.4, "RPBE": null, "ωB97M-V on a cluster": 4.6}, "spread_in_decades": 1.3}, {"celsius": 500, "log10_per_second": {"r²SCAN+rVV10": 6.8, "HSE06-D3(BJ)": 6.6, "rev-vdW-DF2": 6.4, "RPBE": null, "ωB97M-V on a cluster": 5.7}, "spread_in_decades": 1.1}]}]}, "states": {"about": "All of these are r²SCAN+rVV10's, unless a key names another method. An atom's number is its place in the cell, and a bonded neighbour is any atom within about 1.3 times the sum of the covalent radii, which at a saddle can be a mere contact. Energies count from the surface before the step, with any arriving gas far away. An imaginary wavenumber is from DFT's curvature along a direction that the optimiser's model gave, so its size is a lower limit. Stiff vibrations are the harmonic ones above 1300 cm⁻¹, of the atoms around the reacting bonds alone. Bader's charges are left out where their basins were doubtful, and on a slab with covalent bonds between like atoms, where their signs can mislead. Löwdin's are on another scale, and are too positive by the electrons that their orbitals miss, as their mean shows. A slab's gap and edges are those of the whole thin slab at its k-points, surface states and underside included, so they aren't the material's own. Those points omit Γ, so they can overstate even the slab's gap, and serve only to compare states. Where a molecule has no bound empty level, its LUMO is a state of its box. The dipole is the whole cell's, and is positive where its positive end is on top.", "in_order": [{"state": "the surface before the step", "is": "a minimum", "bonded_neighbours_Å": {"Ge11": "Ge23 2.43, Ge27 2.44, Ge12 2.53", "Ge12": "Ge11 2.53, Ge28 2.53, Ge24 2.53"}, "loewdin_charges_e": {"Ge11": 0.26, "Ge12": 0.01, "mean of all atoms": 0.03}, "gap_eV": {"r²SCAN+rVV10": 1.1, "HSE06-D3(BJ)": 1.51}, "band_edges_from_the_vacuum_eV": {"r²SCAN+rVV10": {"highest_filled": -6.46, "lowest_empty": -5.36}, "HSE06-D3(BJ)": {"highest_filled": -6.7, "lowest_empty": -5.19}}, "dipole_e_Å": -1.9}, {"state": "the arriving gas", "is": "a molecule of GeH₄", "lengths_Å": {"Ge159–H160": 1.52}, "stiff_vibrations_per_cm": [2165, 2175, 2176, 2176], "bonded_neighbours_Å": {"Ge159": "H160 1.52, H163 1.52, H162 1.52, H161 1.52", "H160": "Ge159 1.52"}, "loewdin_charges_e": {"Ge159": 0.39, "H160": -0.04, "mean of all atoms": 0.04}, "homo_lumo_gap_eV": {"r²SCAN+rVV10": 8.5, "HSE06-D3(BJ)": 8.66}}, {"state": "the path's start", "is": "a minimum", "energy_eV": -0.65, "lengths_Å": {"Ge159–Ge11": 3.33, "H160–Ge12": 3.75, "Ge159–H160": 1.51}, "stiff_vibrations_per_cm": [1789, 2185, 2219, 2232], "bonded_neighbours_Å": {"Ge11": "H161 1.83, Ge23 2.45, Ge27 2.46, Ge12 2.59", "Ge12": "Ge28 2.54, Ge24 2.54, Ge11 2.59", "Ge159": "H162 1.51, H163 1.51, H160 1.51, H161 1.62", "H160": "Ge159 1.51"}, "loewdin_charges_e": {"Ge11": 0.2, "Ge12": -0.02, "Ge159": 0.54, "H160": -0.01, "mean of all atoms": 0.03}, "gap_eV": {"r²SCAN+rVV10": 1.51, "HSE06-D3(BJ)": 1.93}, "dipole_e_Å": -1.46, "other_bonds_since_the_reactants": "Ge11–H161 formed"}, {"state": "the saddle", "is": "a saddle", "energy_eV": 0.35, "lengths_Å": {"Ge159–Ge11": 3.07, "H160–Ge12": 1.68, "Ge159–H160": 2.05}, "angles_deg": {"H160–Ge159–Ge11": 65, "Ge159–H160–Ge12": 135}, "imaginary_wavenumber_per_cm": 546, "stiff_vibrations_per_cm": [1640, 1974, 2013], "bonded_neighbours_Å": {"Ge11": "H161 1.63, Ge23 2.44, Ge27 2.44, Ge12 2.52", "Ge12": "H160 1.68, Ge28 2.47, Ge24 2.47, Ge11 2.52", "Ge159": "H163 1.56, H162 1.56, H161 1.87", "H160": "Ge12 1.68"}, "loewdin_charges_e": {"Ge11": 0.16, "Ge12": 0.04, "Ge159": 0.22, "H160": 0.04, "mean of all atoms": 0.03}, "gap_eV": {"r²SCAN+rVV10": 1.47, "HSE06-D3(BJ)": 1.84}, "dipole_e_Å": -1.72, "other_bonds_since_the_reactants": "Ge11–H161 formed, and Ge159–H161 parted"}, {"state": "the path's end", "is": "a minimum", "energy_eV": -0.21, "lengths_Å": {"Ge159–Ge11": 2.55, "H160–Ge12": 1.53, "Ge159–H160": 3.44}, "stiff_vibrations_per_cm": [1328, 1974, 2018, 2102], "bonded_neighbours_Å": {"Ge11": "H161 1.70, Ge23 2.46, Ge27 2.49, Ge12 2.49, Ge159 2.55", "Ge12": "H160 1.53, Ge28 2.43, Ge24 2.45, Ge11 2.49", "Ge159": "H162 1.55, H163 1.56, H161 1.82, Ge11 2.55", "H160": "Ge12 1.53"}, "loewdin_charges_e": {"Ge11": 0.14, "Ge12": 0.14, "Ge159": 0.09, "H160": 0.02, "mean of all atoms": 0.03}, "gap_eV": {"r²SCAN+rVV10": 1.62, "HSE06-D3(BJ)": 2.0}, "dipole_e_Å": -1.81, "other_bonds_since_the_reactants": "Ge11–H161 formed"}]}, "structures": {"about": "Positions in Å of the reacting groups and the atoms that hold them, with the vacuum along +z. The slab is periodic in its plane, so two bonded atoms may be printed a cell apart. The minima and saddles are r²SCAN+rVV10's.", "the path's start": "Ge11 9.00 7.99 15.16; Ge12 11.49 8.00 15.86; Ge23 8.10 6.01 14.04; Ge24 11.89 6.17 14.14; Ge27 8.09 9.99 14.06; Ge28 11.89 9.83 14.15; Ge159 7.77 7.79 18.25; H160 9.15 7.38 18.72; H161 7.94 7.96 16.65; H162 6.72 6.72 18.36; H163 7.34 9.18 18.68", "the saddle": "Ge11 8.84 8.00 15.26; Ge12 11.34 8.00 15.54; Ge23 8.09 6.00 14.07; Ge24 11.90 6.07 14.10; Ge27 8.09 10.00 14.08; Ge28 11.90 9.93 14.10; Ge159 9.27 7.96 18.30; H160 10.99 7.97 17.18; H161 8.21 7.99 16.76; H162 8.30 6.82 18.74; H163 8.44 9.22 18.69", "the path's end": "Ge11 8.82 7.96 15.42; Ge12 11.31 8.04 15.37; Ge23 8.07 6.01 14.12; Ge24 11.88 6.03 14.10; Ge27 8.12 9.95 14.09; Ge28 11.91 10.00 14.05; Ge159 8.67 7.17 17.83; H160 11.84 8.04 16.81; H161 8.01 8.53 16.81; H162 7.15 7.06 18.15; H163 9.08 8.43 18.66"}, "notes_on_the_results": {"doubts": ["At the path's end one of a fragment's own H atoms bridges to its site. The equation's product has no such bridge, and the way on to it wasn't calculated.", "By the path's end, Ge11–H161 formed too. The equation doesn't show that, and the energies include it."]}, "run_times": ["relaxations with the learned potential PET-MAD and D3(BJ) (158 atoms): 47 s on 8 vCPUs (AMD EPYC).", "r²SCAN+rVV10 relaxation in our DFT code, with the learned potential PET-MAD choosing the steps, 7 runs (158 to 163 atoms): 88 to 348 s each on 16 vCPUs (AMD EPYC, Intel Xeon).", "r²SCAN+rVV10 single point in our DFT code, with a search for lower electronic states, 10 runs (158 to 163 atoms): 208 to 555 s each on 16 vCPUs (AMD EPYC, Intel Xeon).", "search for the step's paths with the learned potential PET-MAD and D3(BJ) (163 atoms): 2,506 s on 16 vCPUs (AMD EPYC).", "r²SCAN+rVV10 relaxation of a molecule in our DFT code, with the learned potential PET-MAD choosing the steps (5 atoms): 18 s on 8 vCPUs (AMD EPYC).", "r²SCAN+rVV10 single point of a molecule in our DFT code, with a search for lower electronic states (5 atoms): 19 s on 8 vCPUs (AMD EPYC).", "r²SCAN+rVV10 search for saddles and their ends in our DFT code, with the learned potential PET-MAD choosing the steps (163 atoms): 2,120 s on 16 vCPUs (AMD EPYC).", "rev-vdW-DF2 single point of a molecule in our DFT code, with a search for lower electronic states (5 atoms): 11 s on 8 vCPUs (AMD EPYC).", "RPBE single point of a molecule in our DFT code, with a search for lower electronic states (5 atoms): 6 s on 8 vCPUs (AMD EPYC).", "HSE06-D3(BJ) single point of a molecule in our DFT code, with a search for lower electronic states (5 atoms): 16 s on 8 vCPUs (AMD EPYC).", "rev-vdW-DF2 single point in our DFT code, with a search for lower electronic states, 2 runs (158 to 163 atoms): 137 to 194 s each on 16 vCPUs (AMD EPYC).", "RPBE single point in our DFT code, with a search for lower electronic states, 2 runs (158 to 163 atoms): 154 to 209 s each on 16 vCPUs (AMD EPYC).", "HSE06-D3(BJ) single point in our DFT code, with a search for lower electronic states, 2 runs (158 to 163 atoms): 36 s each on one H200.", "rev-vdW-DF2 single points on 3 structures in our DFT code, with a search for lower electronic states (163 atoms): 968 s on 16 vCPUs (AMD EPYC).", "RPBE single points on 3 structures in our DFT code, with a search for lower electronic states (163 atoms): 764 s on 16 vCPUs (AMD EPYC).", "HSE06-D3(BJ) single points on 3 structures in our DFT code, with a search for lower electronic states (163 atoms): 117 s on one H200.", "r²SCAN+rVV10 force constants by finite differences in our DFT code, 4 runs (158 to 163 atoms): 738 to 3,352 s each on 16 vCPUs (AMD EPYC, Intel Xeon).", "r²SCAN+rVV10 force constants by finite differences in our DFT code (5 atoms): 53 s on 8 vCPUs (AMD EPYC).", "search for the lowest product with the learned potential PET-MAD and D3(BJ) (163 atoms): 503 s on 16 vCPUs (AMD EPYC).", "ωB97M-V single point in our DFT code, with a search for lower electronic states (163 atoms): 103 s on one H200.", "single points of a molecule or a capped cluster in HSE06-D3(BJ), ωB97M-V, r²SCAN+rVV10, in a triple-zeta basis, in our DFT code, 2 runs (5 to 21 atoms): 4 to 55 s each on 8 vCPUs (AMD EPYC).", "single points of a molecule or a capped cluster in HSE06-D3(BJ), ωB97M-V, r²SCAN+rVV10, in a triple-zeta basis, in our DFT code, 3 runs (26 atoms): 38 to 52 s each on 16 vCPUs (AMD EPYC)."]}